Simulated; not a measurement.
{"formula": "Ba5Sb5As2", "space_group": "C2/m", "property": "relaxed structure and formation energy", "method": {"name": "r²SCAN+rVV10", "program": "dft"}, "notes": ["A learned potential took the relaxation's first steps, and DFT finished it. No distortion of lower symmetry was looked for, except any that an order of spins or orbitals brings, so the crystal may be unstable against one.", "The values with spin–orbit coupling rest on a further run, with no atom moved. All the others leave it out.", "The hull is built from a list of measured and predicted phases of these elements, in the same method. Most of those were relaxed by a learned potential and then loosely by DFT, which in a few left the potential's cell as it was.", "The states at the Fermi level are averaged over about 0.1 eV.", "A label such as Ba1 counts that element's sites, in the structure's order.", "The formation energy is relative to bcc Ba, rhombohedral Sb and grey As.", "Our list of phases has no other structure of this formula, so none was compared."], "values": {"formation_energy_eV_per_atom": -1.003, "energy_above_hull_meV_per_atom": 113, "cohesive_energy_eV_per_atom": 3.61, "band_gap_eV": 0.0, "states_at_fermi_level_per_eV_per_atom": 0.39, "unenhanced_sommerfeld_coefficient_mJ_per_K2_per_mol_of_atoms": 0.92, "density_g_per_cm3": 5.67, "volume_Å3_per_atom": 35.26, "magnetic_order": "none", "formation_energy_with_spin_orbit_eV_per_atom": -1.007, "band_gap_with_spin_orbit_eV": 0.0, "states_at_fermi_level_with_spin_orbit_per_eV_per_atom": 0.39, "dimensions_of_bonding": 3, "is_polar": false, "nearest_neighbours_Å": {"Sb–As": 2.71, "Sb–Sb": 3.07, "Ba–As": 3.41, "Ba–Sb": 3.46}, "neighbours": {"Ba1": "6 Sb (2 at 3.53 and 4 at 3.66 Å) and 4 As at 3.69 Å", "Ba2": "3 As (1 at 3.41 and 2 at 3.46 Å), 7 Sb at 3.66 to 3.80 Å and 1 Ba at 3.80 Å", "Ba3": "7 Sb at 3.46 to 4.03 Å, 1 As at 3.73 Å and 1 Ba at 3.80 Å", "Sb1": "2 Sb at 3.07 Å (180° apart) and 8 Ba (4 at 3.69 and 4 at 4.03 Å)", "Sb2": "2 As at 2.87 Å, 1 Sb at 3.07 Å and 6 Ba at 3.46 to 3.67 Å", "Sb3": "1 As at 2.71 Å and 5 Ba (1 at 3.48, 2 at 3.61 and 2 at 3.66 Å)", "As": "3 Sb (1 at 2.71 and 2 at 2.87 Å) and 6 Ba at 3.41 to 3.73 Å"}, "lowest_mixture_of_other_formulas": [{"formula": "Ba2Sb3", "space_group": "P2_1/c", "share_of_atoms": 0.417, "formation_energy_eV_per_atom": -1.057, "structure_is_from": "the Materials Project"}, {"formula": "Ba3As4", "space_group": "Fdd2", "share_of_atoms": 0.292, "formation_energy_eV_per_atom": -1.213, "structure_is_by_analogy": true}, {"formula": "Ba3Sb4", "space_group": "Fdd2", "share_of_atoms": 0.292, "formation_energy_eV_per_atom": -1.104, "structure_is_by_analogy": true}], "energy_above_that_mixture_meV_per_atom": 113}, "structure": {"cell": {"a": 17.149, "b": 4.798, "c": 12.806, "beta": 126.58}, "sites": [["Ba", "2a", 0, 0, 0], ["Ba", "4i", 0.308, 0, 0.4182], ["Ba", "4i", 0.3769, 0, 0.1861], ["Sb", "2c", 0, 0, 0.5], ["Sb", "4i", 0.0573, 0, 0.3142], ["Sb", "4i", 0.3005, 0, 0.8664], ["As", "4i", 0.3732, 0, 0.7275]], "relaxed_in": "r²SCAN+rVV10", "before_relaxation": {"source": "a calculated one from the Alexandria database", "space_group": "C2/m", "cell": {"a": 17.954, "b": 4.825, "c": 13.183, "beta": 129.64}, "sites": [["Ba", "2a", 0, 0, 0], ["Ba", "4i", 0.302, 0, 0.4166], ["Ba", "4i", 0.3788, 0, 0.1901], ["Sb", "2c", 0, 0, 0.5], ["Sb", "4i", 0.062, 0, 0.3248], ["Sb", "4i", 0.2909, 0, 0.8568], ["As", "4i", 0.3781, 0, 0.746]]}}, "notes_on_the_results": {"notes": ["Through its 4 As, Ba1 shares edges with 4 Ba, and corners with 12 Ba (Ba–As–Ba 78 to 143°). Through its 3 As, Ba2 shares edges with 3 Ba, and corners with 9 Ba (Ba–As–Ba 82 to 143°). Through its 1 As, Ba3 shares corners with 5 Ba (Ba–As–Ba 78 to 132°). That count leaves out Sb.", "No lower state came from starting with parallel or opposed spins."], "on_the_method": {"known_error": "On compounds with a large volume per atom in our tests, it missed measured formation enthalpies by 0.06 eV per atom and volumes by 1.7% on average. Its competing phases and elements may have used any of our builds. Put on one zero, their energies agreed within 0.13 meV per atom in nine of ten, but about one magnetic run in fifty ended in another state."}}, "run_times": {"relaxation_and_ground_state": ["The learned potential PET-MAD, first guess at the structure, which DFT may not use (12 atoms): 12 s on 4 vCPUs (AMD EPYC).", "r²SCAN+rVV10 single point (12 atoms, 24 k-points, spin-polarised): 34 s on 4 vCPUs (Intel Xeon).", "r²SCAN+rVV10 single point, 9 runs (light settings): from 10 s (12 atoms, 96 k-points) to 43 s (24 atoms, 48 k-points, spin-polarised) on 16 vCPUs (Intel Xeon), summing to 3.3 min.", "r²SCAN+rVV10 relaxation, 2 runs (12 atoms): 45 s (240 k-points, 6 steps) and 52 s (108 k-points, 11 steps) on 16 vCPUs (Intel Xeon).", "r²SCAN+rVV10 single point with band energies (12 atoms, 120 k-points, bands at 168 k-points): 46 s on 16 vCPUs (Intel Xeon).", "r²SCAN+rVV10 single point with density of states (12 atoms, 54 k-points, 432-point k-mesh for the density of states): 15 s on 16 vCPUs (Intel Xeon).", "r²SCAN+rVV10+SOC single point with density of states (12 atoms, 54 k-points, 432-point k-mesh for the density of states): 79 s on 16 vCPUs (Intel Xeon).", "Together these used 2.0 vCPU-hours."]}}